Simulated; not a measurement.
{"formula": "CaAlSi", "space_group": "P-6m2", "property": "orbital make-up of the electronic states", "method": {"name": "r²SCAN, with Löwdin's projections of the states", "program": "our DFT code", "known_error": "In our tests on 61 crystals, our DFT code and VASP agreed within 0.05 eV on a centre and 1 point on a share nine times in ten, but another choice of orbitals often changes a share by 10 to 60% of itself, and typically moves a centre by 0.1 eV, or by 0.3 for an early metal's d and 0.7 for a metal's p."}, "notes": ["Our DFT code projects the states on free atoms' orbitals, made orthogonal by Löwdin's method, and our own script averages over energy, so counts and shares are approximate.", "A shell's centre is the mean energy of the middle 80% of its filled states, over all its element's atoms, and its marks are the means around their 10% and 90% points. Its count includes its share of the bonds, so a formally empty shell has one too.", "Energies are from the Fermi level, and states are counted down to −17 eV. A shell may have gaps between its marks, so its centre is a mean and needn't be a level. Weight in a distant band can pull a mark far out, and the centre too.", "Densities of states are of both spins, and are converged to about 5%, except beside narrow peaks and in dips. Those at the Fermi level are averaged over about 0.1 eV, so beside a steep edge they take in its tail.", "The rest of the states lies in shells that aren't named, such as most elements' outer s, or in no orbital, as between the atoms. Most metals' empty p shells aren't projected on, so their neighbours' counts and shares take in part of that weight.", "The empty d shell of Ca is projected on for the shares, and not for the counts.", "The d shell of Ca is wide enough to take in part of the neighbours' states, so its weight at the Fermi level can be too high."], "structure": {"cell": {"a": 4.19, "c": 21.913}, "sites": [["Ca", "1a", 0, 0, 0], ["Ca", "2g", 0, 0, 0.1988], ["Ca", "2g", 0, 0, 0.4007], ["Al", "1d", "1/3", "2/3", 0.5], ["Al", "2h", "1/3", "2/3", 0.307], ["Al", "2i", "2/3", "1/3", 0.0882], ["Si", "1f", "2/3", "1/3", 0.5], ["Si", "2h", "1/3", "2/3", 0.1065], ["Si", "2i", "2/3", "1/3", 0.2936]], "relaxed_in": "r²SCAN", "starting_structure": "a calculated one from the Materials Project"}, "values": {"filled_shells": {"Al 3p": {"electrons_per_atom": 2.5, "centre_eV": -3.55, "lower_mark_eV": -8.8, "upper_mark_eV": -0.8}, "Si 3p": {"electrons_per_atom": 3.5, "centre_eV": -3.1, "lower_mark_eV": -5.9, "upper_mark_eV": -1.4}}, "states_at_the_fermi_level_per_eV_per_atom": 0.36, "mean_states_per_eV_per_atom_in_ranges_from_the_fermi_level": {"−1.5 to 0 eV": 0.25, "−0.3 to 0 eV": 0.31, "0 to 0.3 eV": 0.37, "0 to 1.5 eV": 0.39}, "shares_at_the_fermi_level_percent": {"Ca 3d": 47, "Al 3p": 21, "Si 3p": 16, "the rest": 16}, "states_at_the_fermi_level_per_eV_per_atom_of_its_element": {"Ca 3d": 0.51, "Al 3p": 0.23, "Si 3p": 0.17}}, "ground_state": {"method": "r²SCAN", "program": "our DFT code", "energy_above_hull_meV_per_atom": 0, "magnetic_order": "none"}, "notes_on_the_results": {"notes": ["Within 1.5 eV of the Fermi level the density of states, per eV and atom and averaged over about 0.1 eV, is highest (0.63) at the upper end of that range. Within 1.5 eV of the Fermi level it is lowest (0.14) at −0.85 eV."]}, "run_times": {"this_property": ["Our DFT code, r²SCAN single point with density of states, 2 runs (15 atoms, 300 k-points, 972-point k-mesh for the density of states): 24 to 25 s each on 16 vCPUs (AMD EPYC).", "Of these, the runs added for the analysis of the shells (methods run: r²SCAN) used 6.4 vCPU-minutes.", "Of these, the runs added for the analysis of the Fermi level (methods run: r²SCAN) used 6.7 vCPU-minutes.", "A calculation may also rest on runs that weren't added for it."]}}